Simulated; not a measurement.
{"formula": "Rb4CoO4", "space_group": "P4_2/nmc", "property": "relaxed structure and formation energy", "method": {"name": "r²SCAN+U (U = 2.3 eV on Co)", "program": "dft", "known_error": "On oxides and halides with a U in our tests, it missed measured formation enthalpies by 0.03 eV per atom and volumes by 1% on average. Its competing phases and elements may have used any of our builds. Put on one zero, their energies agreed within 0.13 meV per atom in nine of ten, but about one magnetic run in fifty ended in another state."}, "notes": ["A learned potential took the relaxation's first steps, and DFT finished it. No distortion of lower symmetry was looked for, except any that an order of spins or orbitals brings, so the crystal may be unstable against one.", "The hull is built from a list of measured and predicted phases of these elements, in the same method. Most of those were relaxed by a learned potential and then loosely by DFT, which in a few left the potential's cell as it was.", "The energies of the metals with a U, and of O₂, F₂ and Cl₂, each have a shift that is fitted to measured formation enthalpies.", "The formation energy is relative to bcc Rb, Co's fitted energy and O₂'s fitted energy.", "In our tests on oxides, the gap in r²SCAN with a U missed measured ones by 0.5 eV on average, and was about as often too wide as too narrow.", "r²SCAN+U can choose the wrong magnetic order, or give one to a crystal that really has none."], "structure": {"origin_choice": 2, "cell": {"a": 7.728, "c": 6.09}, "sites": [["Rb", "8g", 0.25, 0.0324, 0.6176], ["Co", "2a", 0.75, 0.25, 0.75], ["O", "8g", 0.25, 0.558, 0.0782]], "relaxed_in": "r²SCAN+U (U = 2.3 eV on Co)", "before_relaxation": {"source": "a calculated one from the Alexandria database", "space_group": "P4_2/nmc", "origin_choice": 2, "cell": {"a": 7.856, "c": 6.168}, "sites": [["Rb", "8g", 0.25, 0.0308, 0.6126], ["Co", "2a", 0.75, 0.25, 0.75], ["O", "8g", 0.25, 0.5598, 0.0789]]}}, "values": {"formation_energy_eV_per_atom": -1.379, "energy_above_hull_meV_per_atom": 23, "band_gap_eV": 2.18, "gap_is_direct": true, "least_direct_gap_eV": 2.18, "density_g_per_cm3": 4.24, "volume_Å3_per_atom": 20.2, "magnetic_order": "antiferromagnetic", "kind_of_order_is_decided_in_this_method": true, "net_moment_μB_per_formula_unit": 0.0, "dimensions_of_bonding": 3, "is_polar": false, "nearest_neighbours_Å": {"Co–O": 1.82, "Rb–O": 2.89}, "neighbours": {"Rb": "6 O (5 at 2.89 to 2.92 and 1 at 3.36 Å), 1 Co at 3.13 Å and 1 Rb at 3.36 Å", "Co": "4 O at 1.82 Å [CoO₄ tetrahedron]", "O": "1 Co at 1.82 Å and 6 Rb (5 at 2.89 to 2.92 and 1 at 3.36 Å)"}, "lowest_mixture_of_other_formulas": [{"formula": "Rb6Co2O7", "space_group": "P2_1/c", "share_of_atoms": 0.833, "formation_energy_eV_per_atom": -1.422, "structure_is_from": "the Materials Project"}, {"formula": "Rb2O", "space_group": "Fm-3m", "share_of_atoms": 0.167, "formation_energy_eV_per_atom": -1.109, "structure_is_from": "the Materials Project"}], "energy_above_that_mixture_meV_per_atom": -10}, "notes_on_the_results": {"notes": ["The crystal lies 23 meV per atom above another structure of this formula, one built by analogy with a form of Rb₄SiO₄, in space group P2_1/c. That structure has a formation energy of −1.402 eV per atom and 20.5 Å³ per atom, and is listed with 36 atoms in its primitive cell. On its own mesh of k-points, that structure's gap is 2.1 eV in r²SCAN+U (a full calculation may find another magnetic order, and a gap that differs by about 1 eV).", "Occupations of the d shells' natural orbitals, out of 1 for each spin, with U = 2.3 eV on Co: Co, majority 1.00 × 2, 0.99 × 3 and minority 0.44 × 3, 0.31 × 2.", "The band gap is direct, at A."]}, "run_times": {"relaxation_and_ground_state": ["The learned potential PET-OMat, first guess at the structure, which DFT may not use (18 atoms): 10 s on 4 vCPUs (AMD EPYC).", "r²SCAN+U single point, 6 runs (spin-polarised): from 17 s (18 atoms, 16 k-points, light settings) to 35 s (36 atoms, 8 k-points, light settings) on 4 vCPUs (Intel Xeon), summing to 2.5 min.", "r²SCAN+U single point, 2 runs (18 atoms, 108 k-points, spin-polarised): 13 to 18 s each on 16 vCPUs (Intel Xeon).", "r²SCAN+U relaxation (18 atoms, 24 k-points, spin-polarised, 5 steps): 7 s on 16 vCPUs (AMD EPYC).", "r²SCAN+U single point (18 atoms, 16 k-points, light settings): 68 s on 4 vCPUs (Intel Xeon).", "r²SCAN+U single point with band energies, 2 runs (18 atoms, 108 k-points, spin-polarised): 14 s (bands at 36 k-points) and 24 s (bands at 25 k-points) on 16 vCPUs.", "Together these used 36 vCPU-minutes."]}}